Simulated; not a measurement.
{"molecule": "GeH2Et2", "what": "How diethylgermane ionises, takes up an electron and breaks into ions, in the gas", "formula": "C4H12Ge", "ligands": {"Et": "ethyl"}, "about": "Each species is calculated as one molecule in vacuum, in its lowest form found. Molecules are chosen to fill series, and some have never been made.", "series": ["The ions of MH2Et2, in the gas", "The ions of GeH2X2, in the gas", "The ions of GeHₙEt2, in the gas", "The ions of GeH₄₋ₙEtₙ, in the gas", "The ions of GeH2Etₙ, in the gas", "Ions by the loss of H from MH2Et2, in the gas", "Ions by the loss of H from GeH2X2, in the gas", "Ions by the loss of H from GeH₄₋ₙEtₙ, in the gas", "Ions by the loss of H from GeH2Etₙ, in the gas", "Ions by the loss of Et from MH2Et2, in the gas", "Ions by the loss of X from GeH2X2, in the gas", "Ions by the loss of Et from GeHₙEt2, in the gas", "Ions by the loss of Et from GeH₄₋ₙEtₙ, in the gas"], "method": {"program": "PySCF 2.15.1, with density fitting. Our own code converges most of its orbitals, by direct minimisation, moves the atoms, and does some of its sums in a faster order.", "structures": "Relaxed in ωB97X-D3(BJ) and def2-TZVP (def2-SVP on C and H past 12 atoms), with core potentials beyond Kr, and with diffuse s and p functions for an anion. Differences of its forces gave the harmonic vibrations. Hirshfeld's charges and spins rest on spherical, spin-restricted Hartree–Fock atoms in their ground configurations, with fractional fillings.", "search": "A neutral's shapes, conformers and spins were searched with the learned potential OrbMol-v2, and then with DFT. Each ion was relaxed in its likely spins, first in def2-SVP, from the neutral's structure, from forms that the potential proposed and, with up to 8 atoms, from stretched and bent ones. It's the lowest form that any start reached, even if its bonds changed. Other isomers weren't searched for, and may lie lower.", "energies": "Differences of single points on those structures, with all electrons and scalar relativity (X2C), in x2c-TZVPPall with diffuse s, p and d functions (on H, x2c-TZVPall with a diffuse s). Each electronic state is the lowest found in ωB97X-D3(BJ), and the other methods start from it. Open shells are unrestricted, and so is a singlet where that was found to lower it. The main method is ωB97M-V, whose VV10 term is added after convergence, and B2GP-PLYP is a double hybrid. Each species has the spin that is lowest in ωB97M-V, unless all three other functionals put another lower. PBE0, and r²SCAN more so, tend to spread a hole or an extra electron too widely, which makes such ions too stable. An anion counts only if it holds its electron, in ωB97M-V and at its own structure, since the energy of one that doesn't depends on the basis.", "CCSD(T)": "On BHandHLYP's determinant of the same state, in x2c-QZVPPall with diffuse s to f functions (on H, x2c-TZVPPall with diffuse s and p). The empty orbitals are cut to the natural ones with fillings over about 10⁻⁴, and MP2 adds the rest. The valence is correlated, with the outer core of groups 1 to 12 and the filled d shell of groups 13 and 14. It isn't extrapolated to a complete basis.", "shared_terms": "Every method's value includes the same spin–orbit shift, from two-component X2C with Boettger's screening, in a split-valence basis, with 30% exact and 70% non-collinear Slater exchange, whose spin part is scaled where a transition metal's spin would otherwise change. In tests that scaling itself lowered a state by up to 0.14 eV (2% of an ionisation energy), and which states had it isn't recorded. The shift can also miss much of a degenerate level's lowering, which matters most in small radicals of heavy metals. Adiabatic values and thresholds are for 0 K, with the same unscaled zero-point energies. Vertical ones have none. An affinity is positive where the anion lies below the neutral.", "neutrals_whose_search_was_refined_in_PBE0-D3(BJ)_in_dft": ["GeH2Et2", "GeHEt2", "GeH2Et", "C2H5"]}, "checks_against_measurements": ["On 58 measured vertical ionisation energies of main-group molecules (all closed-shell, and mostly halides, hydrides and organics), ωB97M-V is off by a mean of 0.14 eV (1.3%), which passes the limit of 3% that was set beforehand, as do its trends. It had no case like this one, so this counts as unchecked.", "On 34 measured adiabatic ionisation energies of main-group molecules (mostly small hydrides, halides and alkyls, and none of Ga, In, Sn or Zn), ωB97M-V is off by a mean of 0.16 eV (1.6%), which passes the limit of 3% that was set beforehand, as do its trends. It had no case like this one, so this counts as unchecked.", "On 16 measured thresholds of dissociative ionisation (of halomethanes, three hydrides and three carbonyls), ωB97M-V is off by a mean of 0.25 eV (2.1%), which passes the limit of 3% that was set beforehand, as do its trends. It had no case like this one, so this counts as unchecked.", "Vertical affinities and the other thresholds have no check of their own."], "check_of_the_search": "120 of these molecules, of up to 25 atoms, were drawn at random and calculated again from other starts, with twice the search. Of 63 main-group ones, 59 kept their ionisation energies and adiabatic affinity within 0.05 eV (about 0.5% of an ionisation energy), and in 1 a value changed by over 0.2 eV or only one search found the ion. Of 57 with a transition metal, 54 kept their ionisation energies and adiabatic affinity within 0.05 eV (about 0.5% of an ionisation energy), and in none a value changed by over 0.2 eV or only one search found the ion.", "check_in_a_second_code": "Psi4 1.11 repeated ωB97M-V's single points for 56 small molecules drawn at random, from its own first guess and with no search for the electronic state. Of 99 adiabatic ionisation energies and affinities, 88 agree within 0.02 eV (about 0.2% of an ionisation energy, or 1% of an affinity), and 9 differ by over 0.1 eV. In 8 of those Psi4's total energies are the higher, as they would be if it stopped in a higher state. The median difference is 0.3 meV. ", "ionisation": {"vertical_ionisation_energy": {"eV": {"ωB97M-V": 9.9, "PBE0-D3(BJ)": 9.66, "r²SCAN-D4": 9.49, "B2GP-PLYP-D3(BJ)": 9.88, "CCSD(T)": 10.04}, "agreement": "They agree on its sign, and span 0.55 eV (6% of ωB97M-V's).", "of_which_eV": {"spin–orbit": 0.0}}, "adiabatic_ionisation_energy": {"eV": {"ωB97M-V": 8.95, "PBE0-D3(BJ)": 8.82, "r²SCAN-D4": 8.72, "B2GP-PLYP-D3(BJ)": 8.95, "CCSD(T)": 9.11}, "agreement": "They agree on its sign, and span 0.39 eV (4% of ωB97M-V's).", "of_which_eV": {"zero-point": -0.09, "spin–orbit": 0.0}}, "the_ion's_relaxation_from_the_neutral's_structure_in_ωB97M-V_eV": -0.87, "the_orbital_that_is_emptied_in_ωB97M-V": {"percent_on": {"C 2p": 61, "Ge 4p": 19, "H 1s": 16}, "rms_radius_Å": 2.0, "without_that_electron_it_is_a": "doublet"}}, "attachment": {"notes": ["At the neutral's structure, GeH2Et2⁻ isn't bound in these calculations, so no vertical affinity is given.", "No form of GeH2Et2⁻ was found that holds its electron and lies less than 1 eV above GeH2Et2, in ωB97X-D3(BJ) and without zero-point energy."]}, "breaking": {"a_threshold_is": "The least energy that an electron has to bring, for two parts at rest in their lowest forms. An ion can appear later than that, since no barrier or rate of breaking is calculated, and attachment happens only at the molecule's resonances, which aren't calculated either. A negative threshold means that the step gives out energy. To break a bond into neutrals or an ion pair, an electron usually has to excite the molecule first, which can take several eV more than the energy given. Only the breaks that are listed were calculated, and another, such as one within a ligand or the loss of H2 or HX, may need less.", "breaks": [{"parts": [{"species": "GeHEt2", "name": "diethylhydridogermanium", "spins": {"GeHEt2": "doublet", "GeHEt2⁺": "singlet", "GeHEt2⁻": "singlet"}, "in_ωB97M-V_eV": {"adiabatic ionisation energy": 6.51, "adiabatic electron affinity": 1.35}}, {"species": "H", "name": "hydrogen atom", "spins": {"H": "doublet", "H⁺": "singlet", "H⁻": "singlet"}, "in_ωB97M-V_eV": {"adiabatic ionisation energy": 13.45, "adiabatic electron affinity": 0.76}}], "thresholds": [{"bond dissociation energy at 0 K": "GeH2Et2 → GeHEt2 + H", "eV": {"ωB97M-V": 3.58, "PBE0-D3(BJ)": 3.46, "r²SCAN-D4": 3.48, "B2GP-PLYP-D3(BJ)": 3.54, "CCSD(T)": 3.64}, "agreement": "They agree on its sign, and span 0.18 eV (5% of ωB97M-V's).", "of_which_eV": {"zero-point": -0.25, "spin–orbit": 0.0}}, {"dissociative ionisation": "e⁻ + GeH2Et2 → GeHEt2⁺ + H + 2 e⁻", "eV": {"ωB97M-V": 10.09, "PBE0-D3(BJ)": 10.0, "r²SCAN-D4": 10.12, "B2GP-PLYP-D3(BJ)": 10.05, "CCSD(T)": 10.24}, "agreement": "They agree on its sign, and span 0.24 eV (2% of ωB97M-V's).", "of_which_eV": {"zero-point": -0.25, "spin–orbit": 0.0}, "dissociation_energy_of_GeH2Et2⁺_into_these_in_ωB97M-V_eV": 1.14}, {"dissociative ionisation": "e⁻ + GeH2Et2 → GeHEt2 + H⁺ + 2 e⁻", "eV": {"ωB97M-V": 17.04, "PBE0-D3(BJ)": 17.1, "r²SCAN-D4": 17.08, "B2GP-PLYP-D3(BJ)": 17.12, "CCSD(T)": 17.24}, "agreement": "They agree on its sign, and span 0.20 eV (1% of ωB97M-V's).", "of_which_eV": {"zero-point": -0.25, "spin–orbit": 0.0}, "dissociation_energy_of_GeH2Et2⁺_into_these_in_ωB97M-V_eV": 8.09}, {"dissociative attachment": "e⁻ + GeH2Et2 → GeHEt2⁻ + H", "eV": {"ωB97M-V": 2.23, "PBE0-D3(BJ)": 2.23, "r²SCAN-D4": 2.21, "B2GP-PLYP-D3(BJ)": 2.27, "CCSD(T)": 2.27}, "agreement": "They agree on its sign, and span 0.06 eV (3% of ωB97M-V's).", "of_which_eV": {"zero-point": -0.32, "spin–orbit": 0.0}}, {"dissociative attachment": "e⁻ + GeH2Et2 → GeHEt2 + H⁻", "eV": {"ωB97M-V": 2.82, "PBE0-D3(BJ)": 2.88, "r²SCAN-D4": 2.8, "B2GP-PLYP-D3(BJ)": 3.03, "CCSD(T)": 2.92}, "agreement": "They agree on its sign, and span 0.23 eV (8% of ωB97M-V's).", "of_which_eV": {"zero-point": -0.25, "spin–orbit": 0.0}}, {"ion pair": "e⁻ + GeH2Et2 → GeHEt2⁺ + H⁻ + e⁻", "eV": {"ωB97M-V": 9.33, "PBE0-D3(BJ)": 9.42, "r²SCAN-D4": 9.45, "B2GP-PLYP-D3(BJ)": 9.54, "CCSD(T)": 9.52}, "agreement": "They agree on its sign, and span 0.21 eV (2% of ωB97M-V's).", "of_which_eV": {"zero-point": -0.25, "spin–orbit": 0.0}}]}, {"parts": [{"species": "GeH2Et", "name": "ethyldihydridogermanium", "spins": {"GeH2Et": "doublet", "GeH2Et⁺": "singlet", "GeH2Et⁻": "singlet"}, "in_ωB97M-V_eV": {"adiabatic ionisation energy": 7.12, "adiabatic electron affinity": 1.48}}, {"species": "C2H5", "name": "ethyl radical", "spins": {"C2H5": "doublet", "C2H5⁺": "singlet", "C2H5⁻": "singlet"}, "in_ωB97M-V_eV": {"adiabatic ionisation energy": 7.99, "adiabatic electron affinity": -0.24}}], "thresholds": [{"bond dissociation energy at 0 K": "GeH2Et2 → GeH2Et + C2H5", "eV": {"ωB97M-V": 3.17, "PBE0-D3(BJ)": 3.07, "r²SCAN-D4": 2.9, "B2GP-PLYP-D3(BJ)": 3.17, "CCSD(T)": 3.24}, "agreement": "They agree on its sign, and span 0.34 eV (11% of ωB97M-V's).", "of_which_eV": {"zero-point": -0.22, "spin–orbit": 0.0}}, {"dissociative ionisation": "e⁻ + GeH2Et2 → GeH2Et⁺ + C2H5 + 2 e⁻", "eV": {"ωB97M-V": 10.29, "PBE0-D3(BJ)": 10.26, "r²SCAN-D4": 10.21, "B2GP-PLYP-D3(BJ)": 10.29, "CCSD(T)": 10.45}, "agreement": "They agree on its sign, and span 0.24 eV (2% of ωB97M-V's).", "of_which_eV": {"zero-point": -0.22, "spin–orbit": 0.0}, "dissociation_energy_of_GeH2Et2⁺_into_these_in_ωB97M-V_eV": 1.34}, {"dissociative ionisation": "e⁻ + GeH2Et2 → GeH2Et + C2H5⁺ + 2 e⁻", "eV": {"ωB97M-V": 11.16, "PBE0-D3(BJ)": 11.24, "r²SCAN-D4": 11.18, "B2GP-PLYP-D3(BJ)": 11.25, "CCSD(T)": 11.33}, "agreement": "They agree on its sign, and span 0.17 eV (2% of ωB97M-V's).", "of_which_eV": {"zero-point": -0.18, "spin–orbit": 0.0}, "dissociation_energy_of_GeH2Et2⁺_into_these_in_ωB97M-V_eV": 2.22}, {"dissociative attachment": "e⁻ + GeH2Et2 → GeH2Et⁻ + C2H5", "eV": {"ωB97M-V": 1.69, "PBE0-D3(BJ)": 1.68, "r²SCAN-D4": 1.49, "B2GP-PLYP-D3(BJ)": 1.78, "CCSD(T)": 1.77}, "agreement": "They agree on its sign, and span 0.29 eV (17% of ωB97M-V's).", "of_which_eV": {"zero-point": -0.29, "spin–orbit": 0.0}}, {"dissociative attachment": "e⁻ + GeH2Et2 → GeH2Et + C2H5⁻", "eV": {"ωB97M-V": 3.41, "PBE0-D3(BJ)": 3.46, "r²SCAN-D4": 3.34, "B2GP-PLYP-D3(BJ)": 3.51, "CCSD(T)": 3.47}, "agreement": "They agree on its sign, and span 0.17 eV (5% of ωB97M-V's).", "of_which_eV": {"zero-point": -0.26, "spin–orbit": 0.0}}, {"ion pair": "e⁻ + GeH2Et2 → GeH2Et⁻ + C2H5⁺ + e⁻", "eV": {"ωB97M-V": 9.69, "PBE0-D3(BJ)": 9.85, "r²SCAN-D4": 9.78, "B2GP-PLYP-D3(BJ)": 9.87, "CCSD(T)": 9.86}, "agreement": "They agree on its sign, and span 0.18 eV (2% of ωB97M-V's).", "of_which_eV": {"zero-point": -0.25, "spin–orbit": 0.0}}]}], "notes": ["In ωB97M-V the lowest dissociative ionisation here is e⁻ + GeH2Et2 → GeHEt2⁺ + H + 2 e⁻, at 10.09 eV. It's the lowest in the other methods too.", "In ωB97M-V the lowest dissociative attachment here is e⁻ + GeH2Et2 → GeH2Et⁻ + C2H5, at 1.69 eV. It's the lowest in the other methods too."]}, "structures": [{"species": "GeH2Et2", "spin": "singlet", "in_ωB97X-D3(BJ)": {"parts": [{"part": "Ge", "count": 1, "Hirshfeld_charge_e": 0.31}, {"part": "H", "count": 2, "distances_Å": {"Ge–H": 1.545}, "Hirshfeld_charge_e": -0.08}, {"part": "Et", "count": 2, "distances_Å": {"Ge–C": 1.957}, "Hirshfeld_charge_e": -0.07}], "angles_degrees": {"C–Ge–C": [110], "C–Ge–H": [109, 110], "H–Ge–H": [108]}, "zero_point_energy_eV": 4.019, "atoms_Å": "Ge 0.000 0.000 0.000; H 1.533 -0.126 -0.145; H -0.479 1.165 -0.894; C -0.484 -2.847 0.338; C -0.846 -1.670 -0.571; H -0.812 -2.671 1.376; H 0.605 -3.014 0.366; H -0.954 -3.786 0.001; H -1.937 -1.514 -0.590; H -0.545 -1.873 -1.612; C -1.977 0.421 2.090; C -0.464 0.379 1.863; H -2.449 -0.545 1.842; H -2.230 0.648 3.139; H -2.458 1.188 1.461; H 0.000 1.337 2.148; H 0.004 -0.391 2.498"}}, {"species": "GeH2Et2⁺", "spin": "doublet", "⟨S²⟩_in_ωB97M-V": 0.75, "starts_relaxed": {"by the learned potential": 28, "by DFT": 3}, "in_ωB97X-D3(BJ)": {"parts": [{"part": "Ge", "count": 1, "Hirshfeld_charge_e": 0.51, "Hirshfeld_spin": 0.22}, {"part": "H", "count": 2, "distances_Å": {"Ge–H": 1.528}, "Hirshfeld_charge_e": -0.01, "Hirshfeld_spin": 0.01}, {"part": "Et", "count": 1, "distances_Å": {"Ge–C": 2.265}, "Hirshfeld_charge_e": 0.41, "Hirshfeld_spin": 0.69}, {"part": "Et", "count": 1, "distances_Å": {"Ge–C": 1.926}, "Hirshfeld_charge_e": 0.11, "Hirshfeld_spin": 0.06}], "angles_degrees": {"C–Ge–C": [101], "C–Ge–H": [97, 98, 118, 119], "H–Ge–H": [115]}, "zero_point_energy_eV": 3.933, "atoms_Å": "Ge 0.000 0.000 0.000; H -1.310 0.612 0.492; H -0.054 -1.496 -0.305; C 1.283 1.199 2.528; C 1.061 -0.162 1.995; H 2.011 1.782 1.946; H 0.351 1.766 2.679; H 1.725 1.064 3.542; H 0.252 -0.773 2.427; H 1.919 -0.727 1.602; C 2.645 0.517 -1.123; C 1.233 1.090 -1.001; H 3.242 1.127 -1.817; H 3.174 0.519 -0.156; H 2.640 -0.514 -1.510; H 1.219 2.109 -0.585; H 0.743 1.154 -1.993"}}], "run_times": ["ωB97X-D3(BJ) relaxations of a neutral species, with its vibrations, and its single points in four functionals and with spin–orbit coupling, and its ions at that structure, its Hartree–Fock orbitals and its dipole in small fields, in PySCF, 2 runs (16 to 17 atoms): 364 to 531 s each on 8 vCPUs (Intel Xeon).", "CCSD(T) in a quadruple-zeta basis, in PySCF, 9 runs (16 to 17 atoms): 249 to 2,336 s each on 16 vCPUs (AMD EPYC, Intel Xeon).", "search over the ions' shapes, conformers and spins, with the learned potential OrbMol-v2, 4 runs (7 to 17 atoms): 39 to 84 s each on 4 vCPUs (AMD EPYC).", "ωB97X-D3(BJ) relaxations of a cation, with its vibrations, and its single points in four functionals and with spin–orbit coupling, in PySCF, 2 runs (16 to 17 atoms): 360 to 875 s each on 8 vCPUs (AMD EPYC, Intel Xeon).", "ωB97X-D3(BJ) relaxations of an anion, in PySCF (17 atoms): 195 s on 8 vCPUs (Intel Xeon).", "ωB97X-D3(BJ) relaxations of an anion, with its vibrations, and its single points in four functionals and with spin–orbit coupling, in PySCF (16 atoms): 378 s on 8 vCPUs (Intel Xeon).", "ωB97X-D3(BJ) relaxations of a neutral species, with its vibrations, and its single points in four functionals and with spin–orbit coupling, and its ions at that structure, its Hartree–Fock orbitals and its dipole in small fields, in PySCF, 3 runs (1 to 10 atoms): 6 to 421 s each on 4 vCPUs (AMD EPYC).", "CCSD(T) in a quadruple-zeta basis, in PySCF, 6 runs (1 to 7 atoms): 4 to 39 s each on 4 vCPUs (AMD EPYC).", "ωB97X-D3(BJ) relaxations of a cation, with its vibrations, and its single points in four functionals and with spin–orbit coupling, in PySCF, 3 runs (1 to 10 atoms): 4 to 330 s each on 4 vCPUs (AMD EPYC).", "ωB97X-D3(BJ) relaxations of an anion, with its vibrations, and its single points in four functionals and with spin–orbit coupling, in PySCF, 3 runs (1 to 10 atoms): 4 to 376 s each on 4 vCPUs (AMD EPYC, Intel Xeon).", "CCSD(T) in a quadruple-zeta basis, in PySCF, 6 runs (10 atoms): 69 to 471 s each on 8 vCPUs (AMD EPYC, Intel Xeon)."]}